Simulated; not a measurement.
{"property": "core-level binding energies and their shifts (XPS)", "surface": "bare α-Al₂O₃(0001)", "species": "CF2 (difluorocarbene), after a reaction on the surface. It is split into CF (bonded to the surface's Al and O) and F (bonded to the surface's Al). Within the adsorbate 1 C–F bond opened. Within the slab 1 Al–O bond opened.", "structure_from": "r²SCAN+rVV10 in our DFT code relaxed it, after a search with a learned potential. That search was for the whole adsorbate and met this product on the way, so other products may lie lower, and the barrier to it wasn't calculated. In that functional it lies at -2.63 eV from the clean slab and the free adsorbate.", "series": ["Core levels of the products of the adsorption of CFx on bare α-Al₂O₃(0001), changing the number of F", "Core levels of the products of the adsorption of CF2 on bare oxides, changing the oxide", "Core levels of the products of the adsorption of CF2 on bare Al₂O₃, changing its form and face", "Core levels of the products of the adsorption of CF2 on α-Al₂O₃(0001), changing how the surface is ended"], "slab": "The slab was cut from the bulk crystal, with 4 Al–O₃–Al layers, of which the lowest is held. Its back is bare and relaxed. Here its cell has 56 Al, 84 O, C and 2 F in all, on 1.37 nm², which makes 0.73 of the added species per nm².", "definition": "A binding energy is the energy that takes one electron out of that atom's core shell, with the other electrons relaxed and the nuclei held, as in the main line of an X-ray photoelectron spectrum (XPS). It counts from the clean face's vacuum level, with the substrate's own lines held where they are on the clean face, as spectra are aligned in practice. A measured spectrum counts from the sample's Fermi level, and so lies several eV lower, so it's the distances between the lines here, the substrate's included, that compare with one. A shift is this line less the other, so that a positive one is a higher binding energy. Its initial-state part is the change in the depth of the shell's Kohn–Sham level without a hole, and its final-state part is the rest, which is negative where the hole is better screened. Satellites, multiplets and vibrations are left out.", "method": "Plane-wave PAW DFT in VASP 6.6.1, in r²SCAN, HSE06 and PBEsol, all on that one structure, with a cutoff of 450 eV, real-space projectors, Gaussian smearing of 0.05 eV, the Γ point, and the Coulomb kernel cut off across the vacuum. The PAW files are Al_GW, O, C and F. Each energy is the difference of two self-consistent total energies, with and without the hole (ΔSCF). The hole is spherical and has no spin, and the rest of the core is frozen. The runs have no spin. The electron leaves the slab. Our own classical correction turns the thin slab, with a hole in every cell, into a thick solid with one hole. It treats the hole as a charge in a layered dielectric (after Komsa and Pasquarello, Phys. Rev. Lett. 110, 095505, 2013), whose permittivity is the slab's own answer to a field in r²SCAN. With a hole the bands' fillings are held, with few or no empty bands, so VASP's warnings of too few bands and of their order are expected. The energy is minimised until a step gains under 3 meV, or for at most 16 steps (twice, if those still gain over 30), in PBEsol from the ground state's orbitals, and then in each other functional from the last one's. That aims at the state which grows out of the ground state, though where the hole pulls an empty level down, electrons can drift into it. Charges are Bader's, from critic2, and count the hole's own. They're only a rough guide to a shift, since a hole makes its atom's basin swell, and the border between two atoms of one element moves easily. So a species' gain of Bader electrons overstates what the hole draws from the slab, most of all where its atom is bonded to the surface. A bond here is a distance within about 0.4 Å of the sum of two covalent radii.", "scale": "The calculation gives only differences, so each functional is made to match one measured line of each element, which no shift depends on: F 1s at 694.31 eV in HF gas (as given by Beach, 1985); C 1s at 290.84 eV in CH4 gas (as given by Wang and Chong, 2025); O 1s at 539.9 eV in H2O gas (as given by Ozaki et al., 2016); Al 2p3/2 at 72.7 eV from the Fermi level in aluminium (as given by Preobrajenski et al., 2021), with HSE06 made to match r²SCAN on AlCl3 gas instead. ", "known_errors": "Our lab check was on OH, water and small molecules on oxides, half of them on TiO₂. r²SCAN missed 14 measured shifts between two lines of one element in one sample by 0.30 eV on average, or 11% of their mean size (HSE06 by 0.31 eV and PBEsol by 0.29 eV), and by 1.1 at most, and had the right sign in 14 of the 14 of 0.2 eV or more. It missed 4 distances between lines of unlike elements by 0.34 eV on average, or 0.16% (HSE06 by 0.26 eV and PBEsol by 0.53 eV), and by 0.5 at most. That met our own marks. It had no case like this one, with such a species on this sort of substrate, so these values' errors may be larger. The scale of Al is set in a metallic crystal, and carries over to other materials less well. On such scales r²SCAN's binding energies of gases were off from measurements by -0.1 to +0.1 eV for Sn, -1.2 to -0.3 eV for Ti, -1.1 to -0.3 eV for Cr, +0.3 to +0.4 eV for Fe and +0.2 to +0.9 eV for Co (at most 0.3%), and no other element was tested. A distance between such a line and another element's has that error too, and shifts between like compounds should be surer. On the molecules by which we chose the PAW files, r²SCAN's shifts differed on average from those of all-electron PySCF, whose whole core relaxes, by 0.03 eV for F (3%; 8 molecules; 0.01 eV in the final-state part alone), 0.05 eV for C (1%; 10 molecules; 0.03 eV in the final-state part alone), 0.03 eV for O (2%; 8 molecules; 0.05 eV in the final-state part alone) and 0.15 eV for Al (6%; 6 molecules; 0.09 eV in the final-state part alone). In tests on a few insulators and semiconductors, a line moved by 0.03 eV on average and 0.16 at most with the holes twice as far apart, at the same coverage (21 holes, in PBEsol); by 0.03 eV on average and 0.10 at most with a thicker slab (9 holes, in PBEsol); by 0.01 eV on average and 0.08 at most with a finer k-mesh (15 holes, in PBEsol); by 0.03 eV on average and 0.13 at most with a cutoff of 600 eV and exact projectors (9 holes, in r²SCAN). Between our thin slabs of one compound, the distance of the substrate's own lines from each other varies by up to about 0.4 eV (0.7 in SrTiO₃). No shift of a surface species from a free molecule was checked against measurements, and such a one also has the error of the face's vacuum level. The lines are for this coverage, and include the field of the species in the other cells. In three PBEsol tests outside metals, a quarter of the coverage moved a line by 0.14 to 0.37 eV, or 14 to 27% of the species' change to the vacuum level. A line also depends on its structure: bonds 0.02 Å shorter moved one molecule's Hf 4f by 0.22 eV.", "substrate": {"about": "Its own lines are of a hole on one atom near the clean slab's middle, which is only 3 Å under its outermost atoms, moved by their initial-state shifts to the mean of that element's atoms there.", "binding_energy_eV": {"Al 2p3/2": {"r²SCAN": 78.69, "HSE06": 78.57, "PBEsol": 78.47}, "O 1s": {"r²SCAN": 535.34, "HSE06": 535.24, "PBEsol": 535.46}}, "electronic_permittivity_in_the_slab's_middle_in_r²SCAN": 3.2, "change_of_the_vacuum_level_from_the_clean_face's_in_r²SCAN_eV": 0.5}, "lines": [{"line": "F 1s", "atom": "F1", "which_is": "F, bonded to Al of the surface", "atoms_like_it_with_itself": 1, "bond_lengths_ang": {"surface Al": [1.65]}, "height_over_the_clean_face's_outermost_heavy_atom_ang": 2.4, "binding_energy_eV": {"r²SCAN": 689.67, "HSE06": 689.6, "PBEsol": 689.7}, "shifts": [{"from": "free CF2's F bonded to C", "eV": {"r²SCAN": -5.82, "HSE06": -5.86, "PBEsol": -5.83}, "initial-state_part_in_r²SCAN_eV": -4.72, "final-state_part_in_r²SCAN_eV": -1.1}], "in_r²SCAN": {"bader_charge_without_and_with_the_hole_e": [-0.86, 0.01], "species'_gain_of_bader_electrons_with_the_hole": 0.13, "correction_for_the_hole's_images_already_included_eV": 2.48}}, {"line": "C 1s", "atom": "C2", "which_is": "C in CF, bonded to F, and to O and Al of the surface", "atoms_like_it_with_itself": 1, "bond_lengths_ang": {"F": [1.31], "surface O": [1.29], "surface Al": [2.19]}, "height_over_the_clean_face's_outermost_heavy_atom_ang": 1.3, "rerun": "So r²SCAN and HSE06 were run again from r²SCAN's own ground state, which stops sooner, with less of that transfer, and those are the values here. Where a transfer is real, the first value may be the better one. PBEsol's correction for the images takes the new dipole too. At first r²SCAN gave 293.58 eV.", "doubt": "Its energy was slow to settle, probably as electrons drifted into a level that the hole pulls down. So every functional's value may include some or all of that transfer, and a measured line may be split, or lie higher. ", "binding_energy_eV": {"r²SCAN": 293.77, "HSE06": 294.31, "PBEsol": 293.57}, "shifts": [{"from": "free CF2's C bonded to 2 F", "eV": {"r²SCAN": -4.43, "HSE06": -4.25, "PBEsol": -4.54}, "initial-state_part_in_r²SCAN_eV": -0.96, "final-state_part_in_r²SCAN_eV": -3.47}], "in_r²SCAN": {"bader_charge_without_and_with_the_hole_e": [1.18, 0.58], "species'_gain_of_bader_electrons_with_the_hole": 1.19, "correction_for_the_hole's_images_already_included_eV": 2.18}}, {"line": "F 1s", "atom": "F3", "which_is": "F in CF, bonded to C", "atoms_like_it_with_itself": 1, "bond_lengths_ang": {"C": [1.31]}, "height_over_the_clean_face's_outermost_heavy_atom_ang": 2.4, "binding_energy_eV": {"r²SCAN": 692.67, "HSE06": 692.72, "PBEsol": 692.63}, "shifts": [{"from": "free CF2's F bonded to C", "eV": {"r²SCAN": -2.82, "HSE06": -2.74, "PBEsol": -2.9}, "initial-state_part_in_r²SCAN_eV": -0.92, "final-state_part_in_r²SCAN_eV": -1.9}], "in_r²SCAN": {"bader_charge_without_and_with_the_hole_e": [-0.67, 0.04], "species'_gain_of_bader_electrons_with_the_hole": 0.39, "correction_for_the_hole's_images_already_included_eV": 2.38}}, {"line": "O 1s", "atom": "O4", "which_is": "surface O bonded to 2 Al, and to C of the species", "atoms_like_it_with_itself": 1, "bond_lengths_ang": {"Al": [2.01, 2.17], "species C": [1.29]}, "height_over_the_clean_face's_outermost_heavy_atom_ang": 0.5, "binding_energy_eV": {"r²SCAN": 538.53, "HSE06": 538.54, "PBEsol": 538.53}, "shifts": [{"from": "the substrate's own line", "eV": {"r²SCAN": 3.19, "HSE06": 3.3, "PBEsol": 3.07}, "initial-state_part_in_r²SCAN_eV": 2.99, "final-state_part_in_r²SCAN_eV": 0.2}], "in_r²SCAN": {"bader_charge_without_and_with_the_hole_e": [-1.41, -0.83], "correction_for_the_hole's_images_already_included_eV": 2.23}}, {"line": "Al 2p3/2", "atom": "Al5", "which_is": "surface Al bonded to 3 O, and to F of the species", "atoms_like_it_with_itself": 1, "bond_lengths_ang": {"O": [1.72, 1.73, 2.01], "species F": [1.65]}, "height_over_the_clean_face's_outermost_heavy_atom_ang": 0.7, "binding_energy_eV": {"r²SCAN": 79.04, "HSE06": 79.03, "PBEsol": 78.9}, "shifts": [{"from": "the substrate's own line", "eV": {"r²SCAN": 0.35, "HSE06": 0.45, "PBEsol": 0.43}, "initial-state_part_in_r²SCAN_eV": -0.31, "final-state_part_in_r²SCAN_eV": 0.66}], "in_r²SCAN": {"bader_charge_without_and_with_the_hole_e": [2.5, 2.98], "correction_for_the_hole's_images_already_included_eV": 2.26}}, {"line": "Al 2p3/2", "atom": "Al6", "which_is": "surface Al bonded to 3 O, and to C of the species", "atoms_like_it_with_itself": 1, "bond_lengths_ang": {"O": [1.71, 1.73, 1.74], "species C": [2.19]}, "height_over_the_clean_face's_outermost_heavy_atom_ang": 0.3, "binding_energy_eV": {"r²SCAN": 78.93, "HSE06": 78.92, "PBEsol": 78.76}, "shifts": [{"from": "the substrate's own line", "eV": {"r²SCAN": 0.24, "HSE06": 0.34, "PBEsol": 0.29}, "initial-state_part_in_r²SCAN_eV": -0.07, "final-state_part_in_r²SCAN_eV": 0.31}], "in_r²SCAN": {"bader_charge_without_and_with_the_hole_e": [2.45, 2.8], "correction_for_the_hole's_images_already_included_eV": 2.17}}, {"line": "Al 2p3/2", "atom": "Al7", "which_is": "surface Al bonded to 5 O", "atoms_like_it_with_itself": 1, "bond_lengths_ang": {"O": [1.78, 1.84, 1.85, 1.86, 1.9]}, "height_over_the_clean_face's_outermost_heavy_atom_ang": -1.5, "binding_energy_eV": {"r²SCAN": 79.01, "HSE06": 78.91, "PBEsol": 78.82}, "shifts": [{"from": "the substrate's own line", "eV": {"r²SCAN": 0.32, "HSE06": 0.34, "PBEsol": 0.35}, "initial-state_part_in_r²SCAN_eV": 0.17, "final-state_part_in_r²SCAN_eV": 0.15}], "in_r²SCAN": {"bader_charge_without_and_with_the_hole_e": [2.5, 2.96], "correction_for_the_hole's_images_already_included_eV": 2.05}}], "agreement_of_the_functionals": {"shifts_whose_sign_they_agree_on": 7, "shifts_whose_sign_they_disagree_on": 0, "their_mean_span": "0.14 eV, or 6% of the shifts' mean size"}, "clean_face's_top_atoms'_binding_energies_in_r²SCAN_eV": ["Al bonded to 3 O, 0.0 Å deep: 79.04", "O bonded to 3 Al, 0.1 Å deep: 535.48", "Al bonded to 6 O, 1.0 Å deep: 78.19", "Al bonded to 6 O, 1.3 Å deep: 78.65"], "structure": {"about": "In Å, with z along the outward normal. The atoms with lines are numbered, and the rest of the species and the slab's nearest atoms follow.", "cell_ang": [[12.576, 0.0, 0.0], [-6.288, 10.891, 0.0], [0.0, 0.0, 20.0]], "atoms": ["F1 0.00 0.00 0.00", "C2 2.85 -1.21 -1.03", "F3 2.21 -1.71 -0.01", "O4 2.05 -0.61 -1.85", "Al5 0.13 -0.05 -1.65", "Al6 4.73 -1.67 -2.07", "Al7 2.21 -2.39 -3.91", "O 4.62 -0.05 -2.60", "O 0.14 1.44 -2.50", "O 3.55 -2.78 -2.68", "O -0.84 -1.18 -2.52", "O 6.32 -2.27 -2.46", "O 2.59 -3.92 -4.74", "O 0.64 -1.80 -4.67", "O 3.32 -1.10 -4.64", "O 1.08 -3.12 -2.56", "Al 3.13 0.41 -3.42", "O 2.71 1.88 -2.50", "Al 4.02 -4.35 -3.40", "Al -0.48 -2.70 -3.36", "O -2.50 0.79 -2.48", "Al -1.37 1.88 -3.36", "Al 1.30 -4.80 -2.38", "O 1.70 0.78 -4.59", "Al 7.53 -1.22 -3.32", "O -0.20 -4.21 -4.65", "O 6.19 -0.73 -4.67", "O 5.10 -3.38 -4.68", "Al 1.27 -4.89 -5.57", "Al 5.80 0.87 -3.67", "O 5.50 -4.74 -2.48"]}, "run_times": ["the ground state of a slab in VASP, in PBEsol and then r²SCAN and then HSE06, with its answer to a field (143 atoms): 1,456 s on 16 vCPUs (AMD EPYC).", "a core hole of a slab in VASP, in PBEsol and then r²SCAN and then HSE06, 7 runs (143 atoms): 661 to 1,200 s each on 16 vCPUs (AMD EPYC, Intel Xeon).", "a core hole of a slab in VASP, in r²SCAN and then HSE06 (143 atoms): 954 s on 16 vCPUs (AMD EPYC)."]}